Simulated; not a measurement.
{"formula": "NbVO4", "space_group": "I4_1md", "property": "quasiparticle band gap", "method": {"name": "G₀W₀ from r²SCAN, without phonons or spin–orbit coupling, but for the values that name the coupling", "program": "VASP 6.6.1", "known_error": "In our tests on 16 magnetic insulators of 3d metals, G₀W₀ from r²SCAN missed the measured gap, mostly an optical one, by 0.35 eV on average and by 1.1 at worst, and was usually too narrow. Our tests of G₀W₀ on magnets broadened the response by 0.4 eV, and not by 0.1 as here, and didn't use VASP's spectral method."}, "notes": ["The d orbitals of V are filled as in the ground state, but neither r²SCAN nor G₀W₀ has a U.", "The least direct gap is taken within one spin.", "VASP gives the quasiparticle levels, in the ground state's magnetic order, and our own scripts extrapolate them in k-points and basis and interpolate them between k-points.", "Coordinates of k are in the reciprocal axes of the conventional cell.", "The remaining notes are on the crystal's structure and ground state.", "r²SCAN+U can choose the wrong magnetic order, or give one to a crystal that really has none."], "caution": "Some of these results are doubtful; see the notes after them.", "structure": {"cell": {"a": 6.623, "c": 6.068}, "sites": [["Nb", "4a", 0, 0, 0], ["V", "4a", 0, 0, 0.4876], ["O", "8b", 0, 0.2984, 0.4788], ["O", "8b", 0, 0.302, 0.99]], "relaxed_in": "r²SCAN+U (U = 1 eV on V)", "starting_structure": "a guess, made by putting other elements into another crystal's structure, and relaxing or resizing it with learned potentials"}, "values": {"band_gap_eV": 0.82, "gap_type": "indirect, but nearly direct", "valence_top_at": "near k = (0.58, 0, 0)", "conduction_bottom_at": "near k = (0.39, 0.01, 0)", "least_direct_gap_eV": 0.85, "least_direct_gap_at": "near k = (0.42, 0, 0.03)", "numerical_error_eV": 0.09, "band_gap_with_spin_orbit_eV": 0.82, "band_gap_in_r²SCAN_eV": 0.46, "distance_between_the_two_spins'_valence_tops_eV": 2.47, "distance_between_the_two_spins'_conduction_bottoms_eV": 0.41, "quasiparticle_weight_at_valence_top": 0.57, "quasiparticle_weight_at_conduction_bottom": 0.59}, "ground_state": {"method": "r²SCAN+U", "program": "our DFT code", "energy_above_hull_meV_per_atom": 5, "band_gap_eV": 1.11, "magnetic_order": "ferromagnetic"}, "notes_on_the_results": {"notes": ["At their nearest, the two edges' k-points lie 0.18 Å⁻¹ apart.", "Both edges belong to the majority spin.", "Other k-points, in another valley or along a flat band, lie so near an edge in energy that whether the gap is direct is too close to tell.", "The valence top of the majority spin lies 2.47 eV above the other spin's, and the conduction bottom of the majority spin lies 0.41 eV below the other spin's. The two bottoms lie 0.45 eV apart in r²SCAN+U and 0.58 eV apart in r²SCAN.", "By their charge within the atoms' spheres, at the nearest k-points that were calculated, the states at the top are 73% V d and 13% O p, and those at the bottom 51% V d and 23% Nb d. Those at the other spin's bottom are 44% Nb d and 25% V d. In these runs r²SCAN's own gap is 0.46 eV, and these two states lie 0.51 eV apart in it. The electrons' permittivity ε∞, in the RPA on r²SCAN's orbitals, is 8.8 on the finest mesh, and 8.4 on the one before. The quasiparticles' weights Z are 0.57 at the top and 0.59 at the bottom.", "Convergence: meshes of 4, 8 and 27 k-points, with the screening and the empty bands cut off at 100 eV, put the two edge states 0.80 eV apart. Extrapolating the mesh changes that by +0.01 eV, and extrapolating the basis by +0.01 eV. These steps are numerical, and only their sum is G₀W₀'s gap. The basis's effect was found on a coarse mesh, with cutoffs of up to 400 eV, and carried to these states by a fit on their orbitals. The gap's numerical error is about ±0.09 eV, mostly from the basis. The error of the conduction bottoms' distance is about ±0.09 eV.", "With spin–orbit coupling and the spins along c, the gap is 0.82 eV and the two spins' conduction bottoms lie 0.41 eV apart. The shifts are those of like states in self-consistent r²SCAN+U, at the edges' k-points and others near them in energy. That run has a U of 4 eV, starts from the collinear filling of the d orbitals, and tries no other.", "With a weight Z as low as 0.57 the one-step correction is unreliable, which the numerical error doesn't cover.", "The main G₀W₀ runs broaden the response by 0.1 eV, on 512 frequencies, and find the self-energy by VASP's spectral method, with their GW step on an unpatched build. Those for the basis's effect, of which only the differences are used, broaden it by 0.4 eV, on 128, with the same method and build. The numerical error has no term for either broadening, which can leave the gap too wide where the starting gap is narrow.", "The remaining notes are on the crystal's structure and ground state.", "The crystal lies 5 meV per atom above another structure of this formula, one from OQMD in space group C2/m."]}, "run_times": {"this_property": ["Our DFT code, r²SCAN+U single point with band energies (12 atoms, 360 k-points, bands at 4 k-points, spin-polarised): 23 s on 4 vCPUs (AMD EPYC)."]}}